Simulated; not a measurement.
{"formula": "Li4MoBr6F", "space_group": "F-43m", "property": "refractive index and optical absorption", "method": {"name": "r²SCAN+U+rVV10 by independent particles, moved to HSE06's gap, without excitons, local fields, phonons or spin–orbit coupling", "program": "dft", "known_error": "We have no test on magnets, and in our tests on 54 other crystals with direct gaps over 1.2 eV, it missed the refractive index measured below the gap by 3% on average."}, "notes": ["In a magnet one shift for all transitions is crude, and those within an ion's own shell, which colour many such crystals, are missing. Its magnetic order, with its orbitals, has less symmetry than the given structure, and so adds to any difference between polarisations. Domains, or warmth, would average that part out.", "The onsets share the error of HSE06's gap. In our one test on a magnet of a 4d or 5d metal HSE06's gap was about 2 eV wider than the measured one, and in 44 magnetic insulators of 3d metals it missed by 0.7 eV on average.", "The remaining notes are on the crystal's structure and ground state.", "r²SCAN+U+rVV10 can choose the wrong magnetic order, or give one to a crystal that really has none."], "caution": "Some of these results are doubtful; see the notes after them.", "structure": {"cell": {"a": 10.737}, "sites": [["Li", "16e", 0.3516, 0.3516, 0.3516], ["Mo", "4a", 0, 0, 0], ["Br", "24f", 0.2436, 0, 0], ["F", "4c", 0.25, 0.25, 0.25]], "relaxed_in": "r²SCAN+U+rVV10 (U = 2.7 eV on Mo)", "starting_structure": "a calculated one, made by putting other elements into a structure from the Materials Project or the Crystallography Open Database and relaxing it with the learned potential PET-OMat"}, "values": {"refractive_index_at_long_wavelengths": 1.81, "electronic_permittivity": 3.28, "refractive_index_at_589_nm": 1.86, "abbe_number": 20, "onset_of_direct_absorption_at_1_per_μm_eV": 3.72, "onset_above_band_gap_eV": 0.53, "onset_of_direct_absorption_at_10_per_μm_eV": 4.38, "direct_absorption_at_589_nm_per_μm": 0, "efficiency_of_an_ideal_solar_cell_0.5_μm_thick_by_direct_absorption_percent": 0.6}, "ground_state": {"method": "r²SCAN+U+rVV10", "program": "dft", "energy_above_hull_meV_per_atom": 73, "magnetic_order": "antiferromagnetic"}, "notes_on_the_results": {"notes": ["Every transition is moved up by 0.21 eV, which makes the least direct gap 3.19 eV, as in HSE06. That is also its band gap.", "The transition across r²SCAN+U+rVV10's least direct gap is forbidden or nearly so: its Kane energy 2|p|²/m is under 0.01 eV. The first transition at that point whose mean Kane energy is 1 eV or more lies 1.19 eV higher.", "Direct absorption that is under 1 per μm, but can still matter in a thick piece, begins at the least direct gap of 3.19 eV.", "Some polarisation reaches 1 per μm at 3.70 eV, and at 3.80 eV all of them do, a spread of 0.09 eV.", "Up to 10 eV, the mean ε₂, smoothed by 0.1 eV, has peaks of 2.7 at 4.7 eV, 3.9 at 5.8 eV, 2.2 at 6.9 eV and 3.6 at 9.1 eV.", "Sunlight (AM1.5G) offers 1.1 mA/cm² above the band gap of 3.19 eV, of which a film 500 nm thick on a mirror, with no reflection at its front, absorbs 0.2. With only the radiative loss of a perfect absorber with that gap, a film's efficiency would be 0.6%.", "The order of its spins splits polarisations that the given structure makes alike, so the spread of the onsets is unsure, and the birefringence may owe something to that order.", "The remaining notes are on the crystal's structure and ground state.", "The gap in r²SCAN+U+rVV10 may be too narrow, but a U on Mo or W can also open a gap in a crystal that is really a metal."]}, "run_times": {"this_property": ["HSE06 single point with band energies (24 atoms, 18 k-points, bands at 4 k-points, spin-polarised): 40 s on 16 vCPUs (AMD EPYC).", "PBEsol+U single point (24 atoms, 4 k-points, spin-polarised): 11 s on 4 vCPUs (Intel Xeon).", "HSE06 single point (24 atoms, 18 k-points, spin-polarised): 28 s on 16 vCPUs (AMD EPYC).", "r²SCAN+U+rVV10 single point with independent-particle optics (24 atoms, 64 k-points, 197 bands, k·p interpolation between the k-points, spin-polarised): 72 s on 16 vCPUs (AMD EPYC).", "r²SCAN+U+rVV10 single point with independent-particle optics (24 atoms, 64 k-points, 1 k-point for the optics, 59 empty bands, spin-polarised): 41 s on 16 vCPUs (AMD EPYC).", "Together these used 49 vCPU-minutes."]}}